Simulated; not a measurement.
{"formula": "Ca3Ag5", "space_group": "P-62m", "property": "Bader charges", "method": {"name": "r²SCAN, with Bader's analysis of the density", "program": "our DFT code", "known_error": "In our tests on over 100 crystals, our DFT code's and VASP's mean charges of an element differed by 0.01 e in the median, and by about 0.3 e at most, in perchlorates, where our DFT code's match a calculation with all the electrons."}, "notes": ["Sites are numbered by element in the order of the structure's list, and are given only where an element's atoms differ by 0.05 e or more.", "A Bader charge is not an oxidation state: in a salt it's usually smaller, and in an alloy it also counts how the atoms share the space.", "Our own script averages the atoms' charges, and gives any maximum of the density on a bond between two like atoms of a non-metal or metalloid to those atoms.", "Electrons between the atoms, as in an electride, count as an atom's unless the density has a maximum there."], "structure": {"cell": {"a": 7.239, "c": 4.215}, "sites": [["Ca", "3f", 0.3727, 0, 0], ["Ag", "2d", "1/3", "2/3", 0.5], ["Ag", "3g", 0.7668, 0, 0.5]], "relaxed_in": "r²SCAN", "starting_structure": "a calculated one from the Alexandria database"}, "values": {"mean_charges_e": {"Ca": 1.38, "Ag": -0.83}, "charges_of_unlike_sites_e": {"Ag1": -0.98, "Ag2": -0.73}, "mean_basin_volumes_Å3": {"Ca": 14.9, "Ag": 29.3}}, "ground_state": {"method": "r²SCAN", "program": "our DFT code", "energy_above_hull_meV_per_atom": 27, "magnetic_order": "none"}, "run_times": {"this_property": ["Our DFT code, r²SCAN single point with Bader charges (8 atoms, 588 k-points): 28 s on 4 vCPUs (AMD EPYC)."]}}